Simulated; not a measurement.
{"series": "Ions by the loss of Cl from MCl(N2), in the gas", "what_changes": "the central atom, M", "about": "These values are gathered from the members' own records, and the series may have further members that aren't given here. A pair of members is compared in the methods that have both. The methods disagree on it if two put it in opposite orders, each by more than any stated margin, and it's otherwise too close to tell if one is within that margin. Signs are counted likewise. A percentage is null where the mean size is within the margin. Agreement between methods doesn't show that they're right.", "quantities": [{"quantity": "the threshold at 0 K of dissociative attachment, with the electron on what is lost, in eV", "methods_and_checks": ["A threshold is the least energy that an electron has to bring for the parts at rest, with no barrier or resonance calculated, and a negative one means that the step gives out energy. Single points in PySCF, in a triple-zeta basis with diffuse functions (quadruple zeta for CCSD(T)), on ωB97X-D3(BJ) structures, with a shared spin–orbit shift and, unless the value is vertical, zero-point energy. A member may never have been made. Each ion has the lowest form that any start reached. Other isomers weren't searched for, and may lie lower. Thresholds of attachment aren't checked against measurements."], "members": [{"member": "e⁻ + CuCl(N2) → Cu(N2) + Cl⁻", "note": "Cu(N2) has its N2 only loosely held, 3.3 Å from Cu at the nearest, with no true bond.", "ωB97M-V": 1.16, "PBE0-D3(BJ)": 1.19, "r²SCAN-D4": 1.63, "B2GP-PLYP-D3(BJ)": 1.29, "CCSD(T)": 1.41}, {"member": "e⁻ + AgCl(N2) → Ag(N2) + Cl⁻", "note": "Ag(N2) has its N2 only loosely held, 3.4 Å from Ag at the nearest, with no true bond.", "ωB97M-V": 0.19, "PBE0-D3(BJ)": 0.11, "r²SCAN-D4": 0.28, "B2GP-PLYP-D3(BJ)": 0.13, "CCSD(T)": 0.15}, {"member": "e⁻ + AuCl(N2) → Au(N2) + Cl⁻", "note": "Au(N2) has its N2 only loosely held, 3.3 Å from Au at the nearest, with no true bond.", "ωB97M-V": 0.45, "PBE0-D3(BJ)": 0.64, "r²SCAN-D4": 0.92, "B2GP-PLYP-D3(BJ)": 0.57, "CCSD(T)": 0.52}], "agreement": {"margin": 0.05, "all methods": {"on_each_member's_sign": {"agree": 3, "disagree": 0}, "on_each_pair's_order": {"agree": 3, "disagree": 0}}, "PBE0-D3(BJ) against ωB97M-V": {"on_each_member's_sign": {"agree": 3, "disagree": 0}, "on_each_pair's_order": {"agree": 3, "disagree": 0}, "mean_difference": 0.0467, "mean_absolute_difference_as_percent_of_the_mean_size": 16.7, "mean_absolute_difference_in_changes_between_members_as_percent_of_their_mean_size": 27.8}, "r²SCAN-D4 against ωB97M-V": {"on_each_member's_sign": {"agree": 3, "disagree": 0}, "on_each_pair's_order": {"agree": 3, "disagree": 0}, "mean_difference": 0.343, "mean_absolute_difference_as_percent_of_the_mean_size": 57.2, "mean_absolute_difference_in_changes_between_members_as_percent_of_their_mean_size": 39.2}, "B2GP-PLYP-D3(BJ) against ωB97M-V": {"on_each_member's_sign": {"agree": 3, "disagree": 0}, "on_each_pair's_order": {"agree": 3, "disagree": 0}, "mean_difference": 0.0633, "mean_absolute_difference_as_percent_of_the_mean_size": 17.2, "mean_absolute_difference_in_changes_between_members_as_percent_of_their_mean_size": 19.6}, "CCSD(T) against ωB97M-V": {"on_each_member's_sign": {"agree": 3, "disagree": 0}, "on_each_pair's_order": {"agree": 3, "disagree": 0}, "mean_difference": 0.0933, "mean_absolute_difference_as_percent_of_the_mean_size": 20.0, "mean_absolute_difference_in_changes_between_members_as_percent_of_their_mean_size": 29.9}}}, {"quantity": "the threshold at 0 K of dissociative ionisation, in eV", "methods_and_checks": ["A threshold is the least energy that an electron has to bring for the parts at rest, with no barrier or resonance calculated, and a negative one means that the step gives out energy. Single points in PySCF, in a triple-zeta basis with diffuse functions (quadruple zeta for CCSD(T)), on ωB97X-D3(BJ) structures, with a shared spin–orbit shift and, unless the value is vertical, zero-point energy. A member may never have been made. Each ion has the lowest form that any start reached. Other isomers weren't searched for, and may lie lower. The check that follows covers only the members that are marked as within it. On 16 measured thresholds of dissociative ionisation (of halomethanes, three hydrides and three carbonyls), ωB97M-V is off by a mean of 0.25 eV (2.1%), which passes the limit of 3% that was set beforehand, as do its trends."], "members": [{"member": "e⁻ + CuCl(N2) → Cu(N2)⁺ (rearranged) + Cl + 2 e⁻", "note": "Cu(N2)⁺ has 1 new Cu–N contact at a bonding distance (1.96 Å). So this value isn't comparable with an intact ion's.", "ωB97M-V": 11.43, "PBE0-D3(BJ)": 11.6, "r²SCAN-D4": 12.13, "B2GP-PLYP-D3(BJ)": 11.57, "CCSD(T)": 11.56}, {"member": "e⁻ + AgCl(N2) → Ag(N2)⁺ (rearranged) + Cl + 2 e⁻", "note": "Ag(N2)⁺ has 1 new Ag–N contact at a bonding distance (2.29 Å). So this value isn't comparable with an intact ion's.", "ωB97M-V": 10.47, "PBE0-D3(BJ)": 10.65, "r²SCAN-D4": 10.95, "B2GP-PLYP-D3(BJ)": 10.57, "CCSD(T)": 10.6}, {"member": "e⁻ + AuCl(N2) → Au(N2)⁺ (rearranged) + Cl + 2 e⁻", "note": "Au(N2)⁺ has 1 new Au–N contact at a bonding distance (2.11 Å). So this value isn't comparable with an intact ion's.", "ωB97M-V": 11.96, "PBE0-D3(BJ)": 12.28, "r²SCAN-D4": 12.72, "B2GP-PLYP-D3(BJ)": 12.21, "CCSD(T)": 12.15}], "agreement": {"margin": 0.05, "all methods": {"on_each_member's_sign": {"agree": 3, "disagree": 0}, "on_each_pair's_order": {"agree": 3, "disagree": 0}}, "PBE0-D3(BJ) against ωB97M-V": {"on_each_member's_sign": {"agree": 3, "disagree": 0}, "on_each_pair's_order": {"agree": 3, "disagree": 0}, "mean_difference": 0.223, "mean_absolute_difference_as_percent_of_the_mean_size": 2.0, "mean_absolute_difference_in_changes_between_members_as_percent_of_their_mean_size": 10.1}, "r²SCAN-D4 against ωB97M-V": {"on_each_member's_sign": {"agree": 3, "disagree": 0}, "on_each_pair's_order": {"agree": 3, "disagree": 0}, "mean_difference": 0.647, "mean_absolute_difference_as_percent_of_the_mean_size": 5.7, "mean_absolute_difference_in_changes_between_members_as_percent_of_their_mean_size": 18.8}, "B2GP-PLYP-D3(BJ) against ωB97M-V": {"on_each_member's_sign": {"agree": 3, "disagree": 0}, "on_each_pair's_order": {"agree": 3, "disagree": 0}, "mean_difference": 0.163, "mean_absolute_difference_as_percent_of_the_mean_size": 1.4, "mean_absolute_difference_in_changes_between_members_as_percent_of_their_mean_size": 10.1}, "CCSD(T) against ωB97M-V": {"on_each_member's_sign": {"agree": 3, "disagree": 0}, "on_each_pair's_order": {"agree": 3, "disagree": 0}, "mean_difference": 0.15, "mean_absolute_difference_as_percent_of_the_mean_size": 1.3, "mean_absolute_difference_in_changes_between_members_as_percent_of_their_mean_size": 4.0}}}, {"quantity": "the threshold at 0 K of dissociative attachment, with the electron on what remains, in eV", "methods_and_checks": ["A threshold is the least energy that an electron has to bring for the parts at rest, with no barrier or resonance calculated, and a negative one means that the step gives out energy. Single points in PySCF, in a triple-zeta basis with diffuse functions (quadruple zeta for CCSD(T)), on ωB97X-D3(BJ) structures, with a shared spin–orbit shift and, unless the value is vertical, zero-point energy. A member may never have been made. Each ion has the lowest form that any start reached. Other isomers weren't searched for, and may lie lower. Thresholds of attachment aren't checked against measurements."], "members": [{"member": "e⁻ + CuCl(N2) → Cu(N2)⁻ + Cl", "ωB97M-V": 3.62, "PBE0-D3(BJ)": 3.61, "r²SCAN-D4": 3.94, "B2GP-PLYP-D3(BJ)": 3.73, "CCSD(T)": 3.68}, {"member": "e⁻ + AgCl(N2) → Ag(N2)⁻ + Cl", "ωB97M-V": 2.65, "PBE0-D3(BJ)": 2.49, "r²SCAN-D4": 2.63, "B2GP-PLYP-D3(BJ)": 2.48, "CCSD(T)": 2.36}, {"member": "e⁻ + AuCl(N2) → Au(N2)⁻ + Cl", "note": "ωB97M-V is 0.41 eV from CCSD(T) for this value, so the main value is unsure.", "ωB97M-V": 2.14, "PBE0-D3(BJ)": 2.09, "r²SCAN-D4": 2.21, "B2GP-PLYP-D3(BJ)": 1.92, "CCSD(T)": 1.73}], "agreement": {"margin": 0.05, "all methods": {"on_each_member's_sign": {"agree": 3, "disagree": 0}, "on_each_pair's_order": {"agree": 3, "disagree": 0}}, "PBE0-D3(BJ) against ωB97M-V": {"on_each_member's_sign": {"agree": 3, "disagree": 0}, "on_each_pair's_order": {"agree": 3, "disagree": 0}, "mean_difference": -0.0733, "mean_absolute_difference_as_percent_of_the_mean_size": 2.6, "mean_absolute_difference_in_changes_between_members_as_percent_of_their_mean_size": 10.1}, "r²SCAN-D4 against ωB97M-V": {"on_each_member's_sign": {"agree": 3, "disagree": 0}, "on_each_pair's_order": {"agree": 3, "disagree": 0}, "mean_difference": 0.123, "mean_absolute_difference_as_percent_of_the_mean_size": 4.9, "mean_absolute_difference_in_changes_between_members_as_percent_of_their_mean_size": 23.0}, "B2GP-PLYP-D3(BJ) against ωB97M-V": {"on_each_member's_sign": {"agree": 3, "disagree": 0}, "on_each_pair's_order": {"agree": 3, "disagree": 0}, "mean_difference": -0.0933, "mean_absolute_difference_as_percent_of_the_mean_size": 5.9, "mean_absolute_difference_in_changes_between_members_as_percent_of_their_mean_size": 22.3}, "CCSD(T) against ωB97M-V": {"on_each_member's_sign": {"agree": 3, "disagree": 0}, "on_each_pair's_order": {"agree": 3, "disagree": 0}, "mean_difference": -0.213, "mean_absolute_difference_as_percent_of_the_mean_size": 9.0, "mean_absolute_difference_in_changes_between_members_as_percent_of_their_mean_size": 31.8}}}]}